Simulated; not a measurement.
{"formula": "Mg2NiPt9", "space_group": "P4/mmm", "property": "magnetic moments under pressure", "method": {"name": "r²SCAN, from cells of slightly less and more volume with the shape and atoms relaxed, at 0 K", "program": "dft", "known_error": "In our tests of r²SCAN on three strongly magnetic metals, the net moment's fall with pressure was within 12% of the measured one in two of them, but three times too small in YFe₂, and in 29 crystals whose d ln m/d ln V was 1 or more, another meta-GGA found no magnetic order in half, and typically differed by a factor of two in the rest."}, "notes": ["The values leave out spin–orbit coupling.", "The remaining notes are on the crystal's structure and ground state.", "r²SCAN can give a metal moments that are too large, or that the real one lacks, and can choose the wrong order."], "caution": "Some of these results are doubtful; see the notes after them.", "structure": {"cell": {"a": 3.903, "c": 11.707}, "sites": [["Mg", "2g", 0, 0, 0.3318], ["Ni", "1a", 0, 0, 0], ["Pt", "1c", 0.5, 0.5, 0], ["Pt", "2e", 0, 0.5, 0.5], ["Pt", "2h", 0.5, 0.5, 0.331], ["Pt", "4i", 0, 0.5, 0.1614]], "relaxed_in": "r²SCAN", "starting_structure": "a calculated one from the Alexandria database"}, "values": {"log_moment_slope_with_log_volume": 2.12, "hydrostatic_bulk_modulus_GPa": 218}, "ground_state": {"method": "r²SCAN", "program": "dft", "energy_above_hull_meV_per_atom": 6, "magnetic_order": "antiferromagnetic"}, "notes_on_the_results": {"notes": ["With 2% less and more volume (steps of 0.02 in ln V), and the shape and atoms relaxed, in the same magnetic order, the pressure changes by +4.58 and −4.13 GPa, which is a bulk modulus of 218 GPa. Each 1% of volume changes a by 0.33% and c by 0.33%.", "The integral of the spin density's size, which is 0.10 μB per atom, changes by −4.52% when squeezed and by +3.95% when stretched, so d ln m/d ln V is 2.12.", "Its elastic constants didn't settle whether the structure is mechanically stable, and these results are for it with its symmetry kept."]}, "run_times": {"this_property": ["r²SCAN relaxation in a fixed cell, 7 runs (24 atoms, 243 k-points, spin-polarised): from 24 s (1 step) to 85 s (4 steps) on 16 vCPUs, summing to 5.9 min."]}}